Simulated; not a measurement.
{"material": "amorphous Al₆₆La₂₂Y₁₂ oxide", "nominal_atomic_percent": {"Al": 26.4, "La": 8.8, "O": 60.0, "Y": 4.8}, "how_its_cells_were_made": "The learned potential PET-MAD-S 1.6 cooled 6 melts of about 100 atoms (starting temperature 3400 to 4000 K) at 75 to 89 K/ps, with its pressure corrected to DFT's, to 45% of their starting temperature, and then to 300 K in a few ps. VASP, in r²SCAN+rVV10 without spin, then relaxed each glass's atoms and volume at 0 K. Springs kept the hot anions from pairing. So fast a quench leaves more disorder than a real glass has, and the composition may really crystallise or unmix.", "cell": "Number 3 of 6. One cell's values scatter about the glass's.", "atoms_in_the_cell": {"Al": 26, "La": 9, "O": 60, "Y": 5}, "structure": {"method": "A learned potential's quench, last relaxed in r²SCAN+rVV10 by our DFT code.", "cubic_cell_side_angstrom": 11.014, "positions_angstrom": {"Al": [[9.38, 7.18, 0.35], [4.91, 10.23, 1.78], [4.23, 7.72, 2.53], [8.11, 9.63, 10.38], [2.68, 5.41, 0.88], [5.78, 8.19, 6.2], [8.83, 2.45, 9.1], [5.17, 10.55, 4.75], [7.89, 4.28, 0.85], [9.23, 0.82, 0.4], [8.91, 9.36, 5.83], [2.35, 10.13, 3.78], [3.36, 0.47, 10.82], [9.69, 1.26, 5.23], [4.47, 5.61, 9.47], [1.16, 3.32, 4.83], [0.58, 2.67, 7.64], [6.29, 7.3, 0.48], [0.28, 1.44, 2.65], [6.29, 3.66, 8.15], [3.51, 8.13, 10.67], [5.42, 4.74, 2.28], [0.76, 5.61, 6.6], [0.86, 8.57, 5.99], [3.09, 7.49, 7.71], [1.02, 1.6, 10.75]], "La": [[0.24, 5.12, 9.8], [7.28, 7.25, 3.71], [8.81, 4.31, 6.0], [10.4, 5.17, 2.74], [8.51, 7.11, 8.1], [4.51, 4.88, 5.51], [3.5, 2.25, 2.74], [3.48, 10.99, 7.38], [0.18, 9.57, 9.07]], "O": [[7.78, 7.9, 10.8], [1.47, 4.29, 7.5], [1.64, 0.04, 10.15], [3.56, 9.33, 2.77], [4.91, 3.31, 7.14], [9.17, 0.01, 6.34], [8.22, 3.16, 10.53], [10.32, 5.86, 7.53], [5.63, 0.25, 3.22], [4.21, 1.24, 9.42], [1.6, 0.3, 2.76], [0.86, 2.83, 9.54], [8.81, 9.39, 8.8], [0.97, 5.34, 1.0], [10.2, 8.39, 6.49], [7.42, 8.82, 6.67], [7.46, 4.9, 7.82], [9.72, 7.52, 2.01], [5.36, 4.1, 9.6], [9.4, 10.02, 0.57], [5.04, 7.11, 10.26], [5.53, 8.83, 4.59], [2.92, 5.09, 10.17], [5.64, 3.7, 3.75], [10.76, 1.48, 0.97], [2.51, 1.95, 0.57], [0.78, 3.0, 3.15], [3.87, 9.75, 0.14], [9.18, 5.45, 0.26], [0.07, 2.27, 5.8], [6.26, 6.55, 5.82], [8.71, 9.15, 4.13], [3.96, 5.94, 7.84], [2.05, 1.7, 7.54], [6.27, 3.41, 1.3], [4.7, 0.81, 1.03], [1.55, 9.63, 7.17], [9.49, 0.91, 9.66], [2.46, 7.96, 9.3], [3.41, 10.89, 4.93], [4.37, 8.56, 7.17], [1.02, 9.05, 4.29], [6.79, 10.67, 9.96], [8.31, 2.3, 5.0], [1.78, 7.07, 6.48], [5.72, 0.02, 6.36], [3.74, 4.4, 1.79], [10.05, 0.65, 3.59], [8.86, 5.92, 4.43], [2.88, 3.32, 4.78], [3.2, 7.14, 1.15], [9.89, 3.12, 7.93], [0.41, 4.91, 5.04], [10.4, 7.46, 9.98], [7.2, 2.13, 8.39], [7.74, 1.06, 1.23], [5.71, 8.49, 1.67], [8.67, 3.76, 2.36], [6.69, 5.84, 1.38], [4.88, 6.3, 3.27]], "Y": [[3.24, 3.16, 8.72], [10.24, 9.49, 2.75], [7.35, 10.97, 7.79], [7.23, 2.16, 3.06], [6.2, 1.8, 10.71]]}}, "density": {"method": "The volume that VASP's r²SCAN+rVV10 gave after the learned potential's quench.", "known_error": "It was 4% from the measured density (root mean square) in 45 oxide glasses and dense films.", "g_per_cm3": 4.17}, "thermal_conductivity": {"method": "Calculated by the harmonic theory of Allen and Feldman, in r²SCAN+rVV10 without spin, by our plane-wave PAW DFT code. That relaxed the cell's atoms again at its volume, to 0.003 eV/Å, and found its force constants by perturbation theory, at 500 eV and Γ. They were interpolated to 4×4×4 wavevectors, with the long-ranged forces of the Born charges. A mode's diffusivity sums its couplings to the others by the heat flux, and we gave that sum's delta function a Gaussian's standard deviation of 1.2 meV, which is four spacings of the lower half of the modes. The modes have Bose–Einstein statistics, and the structure is frozen at every temperature. Anharmonicity, the long free paths of sound waves, any electrons' heat and a film's interfaces are left out.", "known_error": "It usually reads low, and it failed its check on films. For about 55 bulk oxide glasses at room temperature, it gave a median 0.8 of the measured value, and 0.65 to 1.1 for eight in ten. About a quarter of those were measured as diffusivities, which we multiplied by our own heat capacities. For 19 oxide and nitride films the median was 0.8 too, but that range was 0.5 to 1.6, and it predicted the changes between one laboratory's films no better than assuming none. In–Zn and In–Ga–Zn oxides read 0.45 to 0.75, and no oxide of Hf or Zr could be checked. Other temperatures are nearly unchecked, and the cold values can be much lower still, as Si₃N₄'s was at 100 K.", "at_300_k_w_per_m_k": 0.843, "along_x_y_and_z_at_300_k_w_per_m_k": [0.83, 0.872, 0.829], "by_temperature_w_per_m_k": {"100 K": 0.399, "150 K": 0.568, "200 K": 0.691, "250 K": 0.779, "300 K": 0.843, "400 K": 0.926, "500 K": 0.974, "600 K": 1.0}}, "dielectric_response": {"method": "Perturbation theory in r²SCAN+rVV10 by our DFT code, on a shifted 2×2×2 mesh, with the ions' part from the harmonic modes at Γ. One soft mode can dominate that part in a cell.", "known_error": "These weren't themselves checked against measurements. In 356 oxide cells both constants were a median 2% above those of a method in VASP, whose static constant erred by about 25% against measured oxides. That one was 1.6 to 1.8 times too high for five of nine films with much La or Zr, and only 0.4 to 0.6 of the four highest measured constants, those of Nb₂O₅, SrTa₂O₆, LaLuO₃ and a bismuth borate.", "electronic_dielectric_constant": 3.2, "static_dielectric_constant": 12.4, "mean_born_charges_e": {"Al": 2.65, "La": 3.96, "O": -2.05, "Y": 3.67}}, "run_times": ["r²SCAN+rVV10 relaxation, perturbation theory with a field and Allen–Feldman sums in our DFT code (100 atoms): 442 s on 16 vCPUs (AMD EPYC)."]}